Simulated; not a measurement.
{"formula": "Ca2AgZnN", "space_group": "P2_1/m", "property": "relaxed structure and formation energy", "method": {"name": "r²SCAN", "program": "dft", "known_error": "On compounds other than oxides and halides in our tests, it missed measured formation enthalpies by 0.06 eV per atom and volumes by 1.6% on average. Its competing phases and elements may have used any of our builds. Put on one zero, their energies agreed within 0.13 meV per atom in nine of ten, but about one magnetic run in fifty ended in another state."}, "notes": ["A learned potential took the relaxation's first steps, and DFT finished it. No distortion of lower symmetry was looked for, except any that an order of spins or orbitals brings, so the crystal may be unstable against one.", "The hull is built from a list of measured and predicted phases of these elements, in the same method. Most of those were relaxed by a learned potential and then loosely by DFT, which in a few left the potential's cell as it was.", "In our tests the cohesive energies of 22 transition metals missed by 0.4 eV per atom on average, and a compound carries its elements' errors in proportion.", "The states at the Fermi level are averaged over about 0.1 eV.", "A label such as Ca1 counts that element's sites, in the structure's order.", "The formation energy is relative to fcc Ca, fcc Ag, hcp Zn and N₂ molecules.", "Our list of phases has no other structure of this formula, so none was compared."], "structure": {"cell": {"a": 7.668, "b": 3.566, "c": 7.973, "beta": 115.05}, "sites": [["Ca", "2e", 0.1299, 0.25, 0.3781], ["Ca", "2e", 0.1906, 0.25, 0.0025], ["Ag", "2e", 0.6544, 0.25, 0.2744], ["Zn", "2e", 0.5672, 0.25, 0.637], ["N", "2e", 0.8464, 0.25, 0.809]], "relaxed_in": "r²SCAN", "before_relaxation": {"source": "a calculated one from the Alexandria database", "space_group": "P2_1/m", "cell": {"a": 7.768, "b": 3.561, "c": 8.133, "beta": 115.41}, "sites": [["Ca", "2e", 0.1311, 0.25, 0.3792], ["Ca", "2e", 0.1889, 0.25, 0.0035], ["Ag", "2e", 0.6585, 0.25, 0.265], ["Zn", "2e", 0.5646, 0.25, 0.6439], ["N", "2e", 0.847, 0.25, 0.8087]]}}, "values": {"formation_energy_eV_per_atom": -0.554, "energy_above_hull_meV_per_atom": 50, "cohesive_energy_eV_per_atom": 3.21, "band_gap_eV": 0.0, "states_at_fermi_level_per_eV_per_atom": 0.33, "unenhanced_sommerfeld_coefficient_mJ_per_K2_per_mol_of_atoms": 0.77, "density_g_per_cm3": 4.5, "volume_Å3_per_atom": 19.75, "magnetic_order": "none", "dimensions_of_bonding": 3, "is_polar": false, "nearest_neighbours_Å": {"Zn–N": 1.99, "Ca–N": 2.38, "Ag–Zn": 2.75}, "neighbours": {"Ca1": "2 N at 2.38 Å (97° apart), 3 Zn (2 at 2.97 and 1 at 3.11 Å), 3 Ag (2 at 3.12 and 1 at 3.38 Å) and 1 Ca at 3.22 Å", "Ca2": "3 N at 2.43 Å, 7 Ca at 3.22 to 3.57 Å, 2 Zn at 3.22 Å and 3 Ag (1 at 3.29 and 2 at 3.42 Å)", "Ag": "3 Zn (2 at 2.75 and 1 at 3.23 Å, the nearest two 81° apart), 6 Ca at 3.12 to 3.42 Å and 2 Ag at 3.57 Å", "Zn": "1 N at 1.99 Å, 2 Zn at 2.67 Å, 3 Ag (2 at 2.75 and 1 at 3.23 Å) and 5 Ca (2 at 2.97, 1 at 3.11 and 2 at 3.22 Å)", "N": "1 Zn at 1.99 Å and 5 Ca (2 at 2.38 and 3 at 2.43 Å) [NZnCa₅ octahedron, angles 84 to 97°]"}, "lowest_mixture_of_other_formulas": [{"formula": "Ca2AgN", "space_group": "Cmcm", "share_of_atoms": 0.654, "formation_energy_eV_per_atom": -0.707, "structure_is_by_analogy": true}, {"formula": "CaAgZn5", "space_group": "Pnma", "share_of_atoms": 0.255, "formation_energy_eV_per_atom": -0.245, "structure_is_by_analogy": true}, {"formula": "Ca2ZnN2", "space_group": "I4/mmm", "share_of_atoms": 0.091, "formation_energy_eV_per_atom": -0.869, "structure_is_from": "the Materials Project"}], "energy_above_that_mixture_meV_per_atom": 50}, "notes_on_the_results": {"notes": ["Through its 2 N, Ca1 shares an edge with 1 Ca, and corners with 6 Ca (Ca–N–Ca 93 to 178°). Through its 3 N, Ca2 shares edges with 3 Ca, and corners with 6 Ca (Ca–N–Ca 93 to 178°). That count leaves out Ag and Zn.", "No lower state came from starting with parallel spins. The first, coarse run had moments, which died in the relaxation."]}, "run_times": {"relaxation_and_ground_state": ["The learned potential PET-MAD, first guess at the structure, which DFT may not use (10 atoms): 13 s on 4 vCPUs (AMD EPYC).", "r²SCAN single point, 2 runs (10 atoms): 14 s (168 k-points, light settings) and 15 s (48 k-points, spin-polarised) on 4 vCPUs (AMD EPYC).", "r²SCAN single point, 3 runs (10 atoms): from 8 s to 17 s (both of those: 168 k-points, spin-polarised, light settings) on 16 vCPUs (AMD EPYC), summing to 41 s.", "r²SCAN relaxation (10 atoms, 216 k-points, spin-polarised, 6 steps): 29 s on 16 vCPUs (AMD EPYC).", "r²SCAN single point with band energies (10 atoms, 240 k-points, bands at 314 k-points): 14 s on 16 vCPUs (AMD EPYC).", "Together these used 25 vCPU-minutes."]}}